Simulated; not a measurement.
{"series": "Guests in place of Al at the (101)[010] symmetric tilt boundary of CuAl2 (θ phase)", "what_changes": "the guest", "about": "These values are gathered from the members' own records, and the series may have further members that aren't given here. A pair of members is compared in the methods that have both. The methods disagree on it if two put it in opposite orders, each by more than any stated margin, and it's otherwise too close to tell if one is within that margin. Signs are counted likewise. A percentage is null where the mean size is within the margin. Agreement between methods doesn't show that they're right.", "quantities": [{"quantity": "segregation energy, in eV: the guest's lowest form at the boundary less its lowest in the bulk, so negative where it's bound", "methods_and_checks": [{"for": ["Mg in place of Al", "Si in place of Al", "P in place of Al", "S in place of Al", "Cl in place of Al", "Ti in place of Al", "Ni in place of Al", "Cu in place of Al", "Zn in place of Al", "Ge in place of Al", "Zr in place of Al", "Mo in place of Al", "Ru in place of Al", "Ag in place of Al", "Sn in place of Al", "Ta in place of Al", "W in place of Al"], "about": "r²SCAN relaxations, from a learned potential's search, with the other methods as single points on those structures, scaled to their own lattices. They're at 0 K, with one guest in a small periodic cell. A guest is kept to its named sort of site, in the bulk too, though it may prefer another. In our tests on 6 cases in conducting compounds, twice the area moved the lowest segregation energy by 0.03 eV on average (3% of the mean size, and at most 0.05 eV), and the change in the work of separation by 0.02 eV on average (2% of the mean size, and at most 0.03 eV). Harder searches on other potentials found a form over 0.05 eV lower, in the bulk or at the boundary, in 1 of 20 random cases, and on the faces in 1 of 20. The wider cells were of NiAl, RuAl and TiN, the searches were in those, ZrN and TaN, and neither had a silicide or an antisite. Too few measurements could be compared to pass or fail our segregation energies in conducting compounds. Against the only one, a loosely measured free energy in NiAl, r²SCAN bound the guest too strongly, by 438% of the measured size."}, {"for": ["Mn in place of Al", "Co in place of Al"], "about": "r²SCAN relaxations, from a learned potential's search, with the other methods as single points on those structures, scaled to their own lattices. They're at 0 K, with one guest in a small periodic cell. A guest is kept to its named sort of site, in the bulk too, though it may prefer another. In our tests on 6 cases in conducting compounds, twice the area moved the lowest segregation energy by 0.03 eV on average (3% of the mean size, and at most 0.05 eV), and the change in the work of separation by 0.02 eV on average (2% of the mean size, and at most 0.03 eV). Harder searches on other potentials found a form over 0.05 eV lower, in the bulk or at the boundary, in 1 of 20 random cases, and on the faces in 1 of 20. The wider cells were of NiAl, RuAl and TiN, the searches were in those, ZrN and TaN, and neither had a silicide or an antisite. Too few measurements could be compared to pass or fail our segregation energies in conducting compounds. Against the only one, a loosely measured free energy in NiAl, r²SCAN bound the guest too strongly, by 438% of the measured size."}], "members": [{"member": "Mg in place of Al", "r²SCAN": -0.29, "PBEsol": -0.27, "RPBE": -0.28}, {"member": "Si in place of Al", "PBEsol": -0.03, "RPBE": -0.03}, {"member": "P in place of Al", "r²SCAN": -0.25, "PBEsol": -0.21, "RPBE": -0.19}, {"member": "S in place of Al", "r²SCAN": -0.46, "PBEsol": -0.41, "RPBE": -0.5}, {"member": "Cl in place of Al", "r²SCAN": -1.12, "PBEsol": -1.05, "RPBE": -1.04}, {"member": "Ti in place of Al", "PBEsol": -0.09, "RPBE": -0.14}, {"member": "Mn in place of Al", "r²SCAN": -0.13}, {"member": "Co in place of Al", "r²SCAN": -0.75, "PBEsol": -1.0, "RPBE": -0.94}, {"member": "Ni in place of Al", "r²SCAN": -0.85, "PBEsol": -0.87, "RPBE": -0.83}, {"member": "Cu in place of Al", "r²SCAN": -0.54, "PBEsol": -0.54, "RPBE": -0.48}, {"member": "Zn in place of Al", "r²SCAN": -0.22, "PBEsol": -0.23, "RPBE": -0.18}, {"member": "Ge in place of Al", "r²SCAN": -0.05, "PBEsol": -0.01, "RPBE": -0.01}, {"member": "Zr in place of Al", "r²SCAN": -0.22, "PBEsol": -0.21, "RPBE": -0.19}, {"member": "Mo in place of Al", "r²SCAN": -0.28, "PBEsol": -0.22, "RPBE": -0.27}, {"member": "Ru in place of Al", "r²SCAN": -0.53, "PBEsol": -0.56, "RPBE": -0.68}, {"member": "Ag in place of Al", "r²SCAN": -0.26, "PBEsol": -0.22, "RPBE": -0.28}, {"member": "Sn in place of Al", "r²SCAN": -0.38, "PBEsol": -0.32, "RPBE": -0.33}, {"member": "Ta in place of Al", "r²SCAN": -0.14, "PBEsol": -0.09, "RPBE": -0.13}, {"member": "W in place of Al", "r²SCAN": -0.19, "PBEsol": -0.14, "RPBE": -0.19}]}, {"quantity": "change in the ideal work of separation, in eV for each guest, when the boundary is parted into two free faces, with the guest in its lowest form on or just under either face", "methods_and_checks": [{"for": ["Mg in place of Al", "Si in place of Al", "P in place of Al", "S in place of Al", "Cl in place of Al", "Ti in place of Al", "Ni in place of Al", "Cu in place of Al", "Zn in place of Al", "Ge in place of Al", "Zr in place of Al", "Mo in place of Al", "Ru in place of Al", "Ag in place of Al", "Sn in place of Al", "Ta in place of Al", "W in place of Al"], "about": "r²SCAN relaxations, from a learned potential's search, with the other methods as single points on those structures, scaled to their own lattices. They're at 0 K, with one guest in a small periodic cell. A guest is kept to its named sort of site, in the bulk too, though it may prefer another. In our tests on 6 cases in conducting compounds, twice the area moved the lowest segregation energy by 0.03 eV on average (3% of the mean size, and at most 0.05 eV), and the change in the work of separation by 0.02 eV on average (2% of the mean size, and at most 0.03 eV). Harder searches on other potentials found a form over 0.05 eV lower, in the bulk or at the boundary, in 1 of 20 random cases, and on the faces in 1 of 20. The wider cells were of NiAl, RuAl and TiN, the searches were in those, ZrN and TaN, and neither had a silicide or an antisite. Too few measurements could be compared to pass or fail our changes to cohesion in conducting compounds. r²SCAN had the right sign for 0 of 2 guests that mechanical tests find to strengthen NiAl's boundaries, or for 2 of 2 with the guest left where the cut finds it. No other compound was checked."}, {"for": ["Mn in place of Al", "Co in place of Al"], "about": "r²SCAN relaxations, from a learned potential's search, with the other methods as single points on those structures, scaled to their own lattices. They're at 0 K, with one guest in a small periodic cell. A guest is kept to its named sort of site, in the bulk too, though it may prefer another. In our tests on 6 cases in conducting compounds, twice the area moved the lowest segregation energy by 0.03 eV on average (3% of the mean size, and at most 0.05 eV), and the change in the work of separation by 0.02 eV on average (2% of the mean size, and at most 0.03 eV). Harder searches on other potentials found a form over 0.05 eV lower, in the bulk or at the boundary, in 1 of 20 random cases, and on the faces in 1 of 20. The wider cells were of NiAl, RuAl and TiN, the searches were in those, ZrN and TaN, and neither had a silicide or an antisite. Too few measurements could be compared to pass or fail our changes to cohesion in conducting compounds. r²SCAN had the right sign for 0 of 2 guests that mechanical tests find to strengthen NiAl's boundaries, or for 2 of 2 with the guest left where the cut finds it. No other compound was checked."}], "members": [{"member": "Mg in place of Al", "r²SCAN": -0.03, "PBEsol": -0.16, "RPBE": -0.02}, {"member": "Si in place of Al", "r²SCAN": -0.34, "PBEsol": -0.18, "RPBE": -0.3}, {"member": "P in place of Al", "r²SCAN": -0.68, "PBEsol": -0.59, "RPBE": -0.66}, {"member": "S in place of Al", "r²SCAN": -0.9, "PBEsol": -0.9, "RPBE": -0.97}, {"member": "Cl in place of Al", "r²SCAN": -1.63, "PBEsol": -1.62, "RPBE": -1.72}, {"member": "Ti in place of Al", "r²SCAN": 0.25, "PBEsol": 0.19, "RPBE": 0.24}, {"member": "Mn in place of Al", "r²SCAN": 0.17}, {"member": "Co in place of Al", "r²SCAN": 0.65, "PBEsol": 0.8, "RPBE": 0.74}, {"member": "Ni in place of Al", "r²SCAN": 0.7, "PBEsol": 0.7, "RPBE": 0.56}, {"member": "Cu in place of Al", "r²SCAN": 0.48, "PBEsol": 0.46, "RPBE": 0.39}, {"member": "Zn in place of Al", "r²SCAN": 0.09, "PBEsol": 0.08}, {"member": "Ge in place of Al", "r²SCAN": -0.6, "PBEsol": -0.44, "RPBE": -0.55}, {"member": "Zr in place of Al", "r²SCAN": 0.19, "PBEsol": 0.21, "RPBE": 0.31}, {"member": "Mo in place of Al", "r²SCAN": 0.38, "PBEsol": 0.34, "RPBE": 0.36}, {"member": "Ru in place of Al", "r²SCAN": 0.47, "PBEsol": 0.46, "RPBE": 0.52}, {"member": "Ag in place of Al", "r²SCAN": 0.13, "PBEsol": 0.08, "RPBE": 0.01}, {"member": "Sn in place of Al", "r²SCAN": -0.76, "PBEsol": -0.62, "RPBE": -0.66}, {"member": "Ta in place of Al", "r²SCAN": 0.31, "PBEsol": 0.23, "RPBE": 0.27}, {"member": "W in place of Al", "r²SCAN": 0.33, "PBEsol": 0.24, "RPBE": 0.27}]}]}